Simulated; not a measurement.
{"formula": "C2H7CeO8S", "space_group": "P-1", "property": "one free layer's structure and bands, and the energy to peel it off the crystal", "method": {"name": "r²SCAN+rVV10, with HSE06 for the gap that is marked so", "program": "dft", "known_error": "Layers with moments or a Hubbard U are all but untested against measurement, and in our tests of r²SCAN+rVV10 on others its exfoliation energies lay within the wide scatter of measurements for three crystals and 35% under the one measurement for a fourth, the gaps of 11 monolayers were on average a fifth narrower than tunnelling spectra give on a substrate (which itself narrows them), and the ionisation energies of three dichalcogenides were within 0.15 eV of the usual values on a substrate, so that with the narrow gaps their affinities came out 0.4 to 0.6 eV too large, while wide-gap BN's ionisation energy was 1.5 eV too small. Those tests were all without HSE06."}, "notes": ["The layers touch through hydrogen atoms and may be held by hydrogen bonds, which hold none of the crystals in our tests.", "Here k is in the reciprocal vectors of the layer's cell.", "The f electrons may fill other orbitals in each run in HSE06, which isn't checked, so those gaps are less sure.", "The layer's values leave out spin–orbit coupling.", "The free layer keeps the order of spins that it has within the crystal, and no other was tried.", "The shortest contact between the crystal's layers is H–O.", "The layer was relaxed with about 14 Å of vacuum between its images, keeping its symmetry, and wasn't tested for distortions or unstable vibrations. Its cell is converged to about 0.3% by its stress, with any steps made between relaxations in fixed cells.", "The space group and the ground state are the bulk crystal's, as are the sizes of the errors in the later notes, though their warnings about the method hold for the layer too.", "The remaining notes are on the crystal's structure and ground state.", "r²SCAN leaves the 4f electron of trivalent Ce at the Fermi level, which can make an insulator a metal. A partly filled 4f shell has several states in r²SCAN, and a calculation can end in one that is up to 0.1 eV per atom above the lowest.", "r²SCAN+rVV10 can choose the wrong magnetic order, or give one to a crystal that really has none."], "caution": "Some of these results are doubtful; see the notes after them.", "values": {"exfoliation_energy_meV_per_Å2": null, "layer_band_gap_eV": null, "layer_spacing_in_the_crystal_Å": 8.02, "shortest_contact_between_layers_Å": 1.73}, "structure": {"free_layer": {"layer_group_in_its_standard_setting": "p-1", "cell": {"a": 6.704, "b": 6.971, "gamma": 106.78}, "columns": ["element", "x", "y", "height_Å", "moment_within_its_sphere_μB"], "atoms": [["Ce", 0.8935, 0.7154, -1.034, 0.95], ["Ce", 0.1065, 0.2846, 1.034, 0.95], ["H", 0.8822, 0.5226, -3.844, 0.0], ["H", 0.6534, 0.5406, -3.607, 0.0], ["H", 0.1396, 0.9688, -3.312, 0.0], ["H", 0.6622, 0.0274, -2.848, 0.0], ["H", 0.5535, 0.229, -2.518, 0.0], ["H", 0.1365, 0.1322, -2.244, 0.0], ["H", 0.4594, 0.9934, -1.685, 0.0], ["H", 0.5406, 0.0066, 1.685, 0.0], ["H", 0.8635, 0.8678, 2.244, 0.0], ["H", 0.4465, 0.771, 2.518, 0.0], ["H", 0.3378, 0.9726, 2.848, 0.0], ["H", 0.8604, 0.0312, 3.312, 0.0], ["H", 0.3466, 0.4594, 3.607, 0.0], ["H", 0.1177, 0.4774, 3.844, 0.0], ["C", 0.5966, 0.1038, -2.085, 0.0], ["C", 0.7527, 0.1702, -0.994, 0.0], ["C", 0.2473, 0.8298, 0.994, 0.0], ["C", 0.4034, 0.8962, 2.085, 0.0], ["O", 0.3899, 0.4644, -3.426, 0.0], ["O", 0.8031, 0.6006, -3.42, 0.0], ["O", 0.0543, 0.0039, -2.635, 0.0], ["O", 0.1883, 0.6466, -2.234, 0.0], ["O", 0.5249, 0.6458, -1.391, 0.0], ["O", 0.2379, 0.3426, -1.292, 0.0], ["O", 0.8245, 0.3532, -0.686, 0.0], ["O", 0.8177, 0.0409, -0.366, 0.0], ["O", 0.1823, 0.9591, 0.366, 0.0], ["O", 0.1755, 0.6468, 0.686, 0.0], ["O", 0.7621, 0.6574, 1.292, 0.0], ["O", 0.4751, 0.3543, 1.391, 0.0], ["O", 0.8117, 0.3533, 2.234, 0.0], ["O", 0.9457, 0.9961, 2.635, 0.0], ["O", 0.1969, 0.3994, 3.42, 0.0], ["O", 0.6101, 0.5356, 3.426, 0.0], ["S", 0.3365, 0.5261, -2.107, 0.0], ["S", 0.6635, 0.4739, 2.107, 0.0]], "relaxed_in": "r²SCAN+rVV10"}, "bulk_crystal": {"cell": {"a": 6.809, "b": 6.959, "c": 8.677, "alpha": 111.6, "beta": 89.48, "gamma": 107.33}, "sites": [["Ce", "2i", 0.1216, 0.3542, 0.1343], ["H", "2i", 0.0724, 0.9805, 0.7046], ["H", "2i", 0.1117, 0.1992, 0.43], ["H", "2i", 0.1803, 0.6927, 0.5103], ["H", "2i", 0.4042, 0.6893, 0.4542], ["H", "2i", 0.437, 0.958, 0.3378], ["H", "2i", 0.4211, 0.0571, 0.8339], ["H", "2i", 0.5001, 0.1769, 0.2633], ["C", "2i", 0.2643, 0.886, 0.1116], ["C", "2i", 0.4566, 0.0021, 0.2292], ["O", "2i", -0.0004, 0.1769, 0.3475], ["O", "2i", 0.1617, 0.5207, 0.7298], ["O", "2i", 0.1762, 0.6847, 0.0767], ["O", "2i", 0.1869, 0.9833, 0.0418], ["O", "2i", 0.2059, 0.2576, 0.8375], ["O", "2i", 0.2561, 0.635, 0.4175], ["O", "2i", 0.3168, 0.2504, 0.5709], ["O", "2i", 0.4966, 0.4553, 0.1739], ["S", "2i", 0.2972, 0.3945, 0.7407]], "relaxed_in": "r²SCAN+rVV10", "starting_structure": "a measured one from the Crystallography Open Database"}}, "ground_state": {"method": "r²SCAN+rVV10", "program": "dft", "energy_above_hull_meV_per_atom": 34, "magnetic_order": "ferromagnetic", "kind_of_order_is_decided_in_this_method": false}, "notes_on_the_results": {"notes": ["The f electrons of the free layer may have filled other orbitals than in the crystal, since its energy falls unusually far as it relaxes. So the relaxed layer's figures are unreliable, and none is given as a value. Its structure is given as its runs left it.", "The layer changes its shape when it's freed, with atoms moving by up to 1.4 Å.", "The layer's gap comes out indirect, with its valence top at Γ and its conduction bottom at k = (0, 0.5), but by under 0.1 eV, too little for the method to settle.", "In HSE06, by the DFT code, at the same positions and without spin–orbit coupling, the layer's gap is 4.57 eV. The crystal's gap in HSE06 is 4.52 eV.", "The remaining notes are on the crystal's structure and ground state.", "The magnetic order is undecided, since the lowest states are too close to rank with confidence.", "The magnetic order is in doubt, since the runs that ranked the orders may have filled the orbitals differently.", "Beside the open 4f shell of trivalent Ce, the gap in r²SCAN+rVV10 usually opens at the 4f levels, and one of this size was typically a third of HSE06's in our tests."]}, "run_times": {"this_property": ["r²SCAN+rVV10 single point, 12 runs (38 atoms, spin-polarised): from 5.3 min (16 k-points, cell with vacuum) to 9.6 min (4×4×4 k-mesh) on 16 vCPUs (AMD EPYC), summing to 85 min.", "r²SCAN+rVV10 relaxation in a fixed cell, with its SCF unconverged, 9 runs (38 atoms, spin-polarised): from 4.6 min (4×4×4 k-mesh) to 11 min (4×4×4 k-mesh, 7 steps) on 16 vCPUs (AMD EPYC), summing to 59 min.", "r²SCAN+rVV10 relaxation in a fixed cell, 9 runs (38 atoms, spin-polarised): from 8.1 min (16 k-points, cell with vacuum, 7 steps) to 36 min (16 k-points, cell with vacuum, 33 steps) on 32 vCPUs, summing to 2.4 h.", "r²SCAN+rVV10 single point with band energies, 2 runs (38 atoms, 16 k-points, spin-polarised, cell with vacuum): 6.6 min (bands at 62 k-points) and 9.7 min (bands at 45 k-points) on 16 vCPUs (AMD EPYC).", "HSE06 single point with band energies (38 atoms, 9 k-points, bands at 3 k-points, spin-polarised, cell with vacuum): 22 min on 32 vCPUs (AMD EPYC).", "HSE06 single point with band energies (38 atoms, 3×3×3 k-mesh, bands at 2 k-points, spin-polarised): 20 min on 16 vCPUs (AMD EPYC).", "Together these used 135 vCPU-hours."]}}